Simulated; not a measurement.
{"formula": "Pt2Si3", "space_group": "P6_3/mmc", "property": "relaxed structure and formation energy", "method": {"name": "r²SCAN", "program": "dft", "known_error": "On alloys and other crystals with few anions or none in our tests, it missed measured formation enthalpies by 0.05 eV per atom and volumes by 1.5% on average."}, "notes": ["A learned potential took the relaxation's first steps, and DFT finished it. No distortion of lower symmetry was looked for, except any that an order of spins or orbitals brings, so the crystal may be unstable against one.", "The values with spin–orbit coupling rest on a further run, with no atom moved. All the others leave it out.", "The hull is built from a list of measured and predicted phases of these elements, in the same method. Most of those were relaxed by a learned potential and then loosely by DFT, which in a few left the potential's cell as it was.", "In our tests the cohesive energies of 22 transition metals missed by 0.4 eV per atom on average, and a compound carries its elements' errors in proportion.", "The states at the Fermi level are averaged over about 0.1 eV.", "A label such as Si1 counts that element's sites, in the structure's order.", "The formation energy is relative to fcc Pt and diamond Si."], "values": {"formation_energy_eV_per_atom": -0.535, "energy_above_hull_meV_per_atom": 17, "cohesive_energy_eV_per_atom": 5.61, "band_gap_eV": 0.0, "states_at_fermi_level_per_eV_per_atom": 0.24, "unenhanced_sommerfeld_coefficient_mJ_per_K2_per_mol_of_atoms": 0.57, "density_g_per_cm3": 9.91, "volume_Å3_per_atom": 15.9, "magnetic_order": "none", "formation_energy_with_spin_orbit_eV_per_atom": -0.528, "band_gap_with_spin_orbit_eV": 0.0, "states_at_fermi_level_with_spin_orbit_per_eV_per_atom": 0.25, "dimensions_of_bonding": 3, "is_polar": false, "nearest_neighbours_Å": {"Pt–Si": 2.42}, "neighbours": {"Pt": "7 Si (4 at 2.42 and 3 at 2.63 Å) and 1 Pt at 2.72 Å", "Si1": "6 Pt at 2.63 Å [distorted trigonal prism]", "Si2": "4 Pt at 2.42 Å and 3 Si at 2.74 Å"}, "lowest_mixture_of_other_formulas": [{"formula": "PtSi", "space_group": "Pnma", "share_of_atoms": 0.8, "formation_energy_eV_per_atom": -0.69, "structure_is_from": "the Materials Project"}, {"formula": "Si", "share_of_atoms": 0.2}], "energy_above_that_mixture_meV_per_atom": 17}, "structure": {"cell": {"a": 3.91, "c": 12.011}, "sites": [["Pt", "4f", "1/3", "2/3", 0.1369], ["Si", "2b", 0, 0, 0.25], ["Si", "4f", "1/3", "2/3", 0.5648]], "relaxed_in": "r²SCAN", "before_relaxation": {"source": "a calculated one from the Materials Project", "space_group": "P6_3/mmc", "cell": {"a": 3.911, "c": 12.014}, "sites": [["Pt", "4f", "1/3", "2/3", 0.1369], ["Si", "2b", 0, 0, 0.25], ["Si", "4f", "1/3", "2/3", 0.5646]]}}, "measured": ["The measured superconducting critical temperature is about 4.2 K, the onset of a transition complete below 3.6 K, on a film (Tsaur et al., Journal of Applied Physics, 1980)."], "notes_on_the_results": {"notes": ["Another structure of this formula, one built by analogy with a form of Pt₂Ge₃, in space group Pnma, lies 3 meV per atom below the crystal, which counts as a tie, and has nearly the same volume.", "The relaxed crystal is itself among the listed phases, one from the Materials Project, and the Materials Project or the COD lists a sample in its space group.", "No lower state came from starting with parallel spins."]}, "run_times": {"relaxation_and_ground_state": ["r²SCAN single point, 5 runs (10 atoms): from 3 s (243 k-points, light settings) to 18 s (243 k-points, spin-polarised, light settings) on 4 vCPUs, summing to 53 s.", "r²SCAN relaxation (10 atoms, 300 k-points, 7 steps): 21 s on 4 vCPUs (AMD EPYC).", "r²SCAN single point with band energies (10 atoms, 400 k-points, bands at 152 k-points): 5 s on 16 vCPUs (AMD EPYC).", "r²SCAN single point with density of states (10 atoms, 192 k-points, 1,536-point k-mesh for the density of states): 14 s on 4 vCPUs (Intel Xeon).", "r²SCAN+SOC single point with density of states (10 atoms, 192 k-points, 1,536-point k-mesh for the density of states): 26 s on 16 vCPUs (AMD EPYC).", "Together these used 14 vCPU-minutes."]}}